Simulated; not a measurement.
{"formula": "YRh4Sn", "space_group": "F-43m", "property": "optical response and colour of a metal", "method": {"name": "r²SCAN", "program": "dft", "known_error": "In our tests on 21 metals, its reflectance near 633 nm missed the measured one by 4 percentage points in the median, but by 19 to 28 in copper, TiN and AuAl₂, and in an earlier test by 38 in VN."}, "notes": ["The spectrum is that of independent particles, without local fields or spin–orbit coupling. The free electrons' damping isn't calculated, but taken as 0.1 eV. The transitions between bands are smeared by 0.1 eV, and their lifetimes, which would smooth peaks and dips, are left out.", "A reflectance is a flat surface's at normal incidence, and the colour is that of its mirror reflection in daylight. They and ε are means over polarisations. The film is free-standing and has that mean ε, and the sunlight is AM1.5G. The sphere is far smaller than the wavelength, and a value for a range is a mean over photon energy.", "The lowest plasmon is taken as the first energy at which ε₁ rises through zero with an ε₂ under 2, or under 5 if that zero is sharp. The strongest peak of energy loss can lie far higher. Over 8 eV ε₁ often grazes zero, so the plasmon can be many eV wide, and another zero could have counted. Its energy hasn't been tested against measurement."], "structure": {"cell": {"a": 7.417}, "sites": [["Y", "4a", 0, 0, 0], ["Rh", "16e", 0.6239, 0.6239, 0.6239], ["Sn", "4c", 0.25, 0.25, 0.25]], "relaxed_in": "r²SCAN", "starting_structure": "a calculated one from the Alexandria database"}, "values": {"unscreened_plasma_energy_of_free_electrons_eV": 3.48, "lowest_plasmon_eV": 11.16, "interband_onset_eV": null, "reflectance_percent": {"450 nm": 57, "550 nm": 69, "633 nm": 72, "650 nm": 72}, "permittivity_at_633_nm": {"ε1": -18, "ε2": 31}, "interband_ε2": {"0.5 eV": 118, "0.75 eV": 73, "1 eV": 56, "1.25 eV": 38, "1.5 eV": 49, "2 eV": 28, "3 eV": 12, "5 eV": 9.4}, "plasmonic_quality_−ε1/ε2_at_633_nm": 0.58, "colour_CIELAB": {"L*": 86, "a*": 1, "b*": 10, "C*": 10}, "sunlight_absorbed_by_an_opaque_piece_percent": 33, "daylight_through_a_10_nm_film_percent": 20, "absorption_of_a_small_sphere_in_water_um2_per_um3": {"400 to 700 nm": 15, "700 to 1350 nm": 3.0}, "mean_interband_ε2_from_800_to_2500_nm": 62}, "ground_state": {"method": "r²SCAN", "program": "dft", "energy_above_hull_meV_per_atom": 92, "magnetic_order": "none"}, "notes_on_the_results": {"notes": ["The mean ε₁ first rises through zero at 1.26 eV, but with an ε₂ of 39 that is too damped to count as a plasmon. The lowest zero that is sharp, or has little loss, is the plasmon at 11.16 eV.", "Up to 8 eV, the mean ε₂ of the transitions between bands has a local peak of 15 at 3.8 eV. It is already over 1 at 0.3 eV, the lowest energy that is looked at, so no onset is given. A clear window, in which it stays under 1 just above the plasmon, is looked for only where the plasmon lies under 5 eV.", "The absorption of a small sphere of it in water has no strong, clear peak between 0.5 and 5 eV, but rises to 57 μm² per μm³ by 5 eV. The sphere's plasmon needs ε₁ near −3.5 and a small ε₂."]}, "run_times": {"this_property": ["r²SCAN single point with independent-particle optics (6 atoms, 9×9×9 k-mesh, 104 bands, k·p interpolation between the k-points): 41 s on 4 vCPUs (AMD EPYC)."]}}